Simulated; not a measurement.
{"formula": "CaSeO3", "space_group": "P2_1/c", "property": "relaxed structure and formation energy", "method": {"name": "r²SCAN", "program": "dft", "known_error": "On oxides and halides in our tests, it missed measured formation enthalpies by 0.07 eV per atom and volumes by 1% on average. Its competing phases and elements may have used any of our builds. Put on one zero, their energies agreed within 0.13 meV per atom in nine of ten, but about one magnetic run in fifty ended in another state."}, "notes": ["A learned potential took the relaxation's first steps, and DFT finished it. No distortion of lower symmetry was looked for, except any that an order of spins or orbitals brings, so the crystal may be unstable against one.", "The hull is built from a list of measured and predicted phases of these elements, in the same method. Most of those were relaxed by a learned potential and then loosely by DFT, which in a few left the potential's cell as it was.", "A label such as O1 counts that element's sites, in the structure's order.", "The formation energy is relative to fcc Ca, trigonal Se and O₂ molecules.", "The gap in r²SCAN is typically 20 to 30% too narrow, by our tests."], "values": {"formation_energy_eV_per_atom": -2.038, "energy_above_hull_meV_per_atom": 0, "cohesive_energy_eV_per_atom": 4.66, "band_gap_eV": 4.82, "gap_is_direct": false, "least_direct_gap_eV": 5.04, "density_g_per_cm3": 3.91, "volume_Å3_per_atom": 14.17, "magnetic_order": "none", "dimensions_of_bonding": 3, "is_polar": false, "nearest_neighbours_Å": {"Se–O": 1.69, "Ca–O": 2.37}, "neighbours": {"Ca": "7 O at 2.37 to 2.66 Å", "Se": "3 O (1 at 1.69, 1 at 1.70 and 1 at 1.72 Å) [SeO₃ trigonal pyramid]", "O1": "1 Se at 1.72 Å and 3 Ca (1 at 2.42, 1 at 2.44 and 1 at 2.66 Å)", "O2": "1 Se at 1.69 Å and 2 Ca at 2.37 and 2.40 Å", "O3": "1 Se at 1.70 Å and 2 Ca at 2.41 and 2.46 Å"}, "shortest_distances_of_other_pairs_Å": {"Ca–Ca": 3.83}, "lowest_mixture_of_other_formulas": [{"formula": "Ca2(Se2O5)(SeO3)", "space_group": "P-1", "share_of_atoms": 0.867, "formation_energy_eV_per_atom": -1.759, "structure_is_from": "the Materials Project"}, {"formula": "CaO", "space_group": "Fm-3m", "share_of_atoms": 0.133, "formation_energy_eV_per_atom": -3.219, "structure_is_from": "the Materials Project"}], "energy_above_that_mixture_meV_per_atom": -84}, "structure": {"cell": {"a": 6.4, "b": 6.795, "c": 8.184, "beta": 127.21}, "sites": [["Ca", "4e", 0.1502, 0.1282, 0.3757], ["Se", "4e", 0.3548, 0.6624, 0.5976], ["O", "4e", 0.0862, 0.6853, 0.9812], ["O", "4e", 0.2108, 0.028, 0.9307], ["O", "4e", 0.3972, 0.5837, 0.8129]], "relaxed_in": "r²SCAN", "before_relaxation": {"source": "a calculated one from the Materials Project", "space_group": "P2_1/c", "cell": {"a": 6.393, "b": 6.806, "c": 8.181, "beta": 127.02}, "sites": [["Ca", "4e", 0.1507, 0.1283, 0.376], ["Se", "4e", 0.3553, 0.6627, 0.5962], ["O", "4e", 0.0846, 0.6862, 0.9798], ["O", "4e", 0.2117, 0.0278, 0.929], ["O", "4e", 0.3978, 0.5827, 0.8119]]}}, "notes_on_the_results": {"notes": ["Through its 7 O, Ca shares edges with 4 Ca and 1 Se, and corners with 2 Ca and 5 Se. Through its 3 O, Se shares an edge with 1 Ca, and corners with 5 Ca.", "Learned potentials relaxed some other structures of this formula and put them higher, and DFT didn't calculate them, so one may still be lower. The nearest are in space groups Pnma and P2_1/m, and are estimated to lie about 20 and 40 meV per atom higher.", "The relaxed crystal is itself among the listed phases, one from the Materials Project, and the Materials Project or the COD lists a sample in its space group.", "No moments survive from a start with parallel spins.", "The band gap is indirect, from the zone-boundary point k = (0.5, 0.5, −0.5) to a point near k = (0, 0.23, 0). The least direct gap lies at a point near k = (0.42, 0, −0.73). Here k is in the reciprocal axes of the conventional cell."]}, "run_times": {"relaxation_and_ground_state": ["r²SCAN single point (20 atoms, 36 k-points, spin-polarised): 23 s on 4 vCPUs (AMD EPYC).", "r²SCAN single point (20 atoms, 144 k-points): 7 s on 16 vCPUs (AMD EPYC).", "r²SCAN relaxation (20 atoms, 36 k-points, 5 steps): 7 s on 16 vCPUs (AMD EPYC).", "r²SCAN single point with band energies, 2 runs (20 atoms, 36 k-points): 8 s (bands at 100 k-points) and 14 s (bands at 56 k-points) on 16 vCPUs (AMD EPYC).", "r²SCAN single point with band energies (20 atoms, 36 k-points, bands at 23 k-points): 11 s on 4 vCPUs (AMD EPYC).", "Together these used 12 vCPU-minutes."]}}